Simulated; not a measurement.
{"formula": "ZrO2", "space_group": "P2_1/c", "property": "point defect", "of": {"defect": "Ge on Zr's site"}, "method": {"name": "r²SCAN supercell at one k-point, searched from several starting structures in PBEsol, corrected for its size, and set against HSE06's band edges, with the energies of the states that are stable or nearly so from a larger supercell of 144 atoms", "program": "VASP 6.6.1, with our DFT code for the band edges and the permittivity, and pydefect 0.10.1 for the correction", "known_error": "This sort of defect wasn't checked systematically, but donors' levels deeper than 0.1 eV were 0.4 eV from measured ones on average, and anion vacancies' 0.6 eV; formation energies were 0.5 eV off for Schottky and Frenkel pairs, nearly all in halides, and a like calculation of neutral oxygen vacancies was 0.8 eV off; those tests had no larger supercell."}, "notes": ["Charges from +2 to −2 were calculated, in a supercell of 72 atoms whose images lie 9.6 Å apart. There, at one mean-value k-point, away from Γ, VASP relaxed 48 defect structures with PBEsol, and then, with r²SCAN, the best at each charge that the defect held. A relaxation stops, often at its first step in the second functional, once it is predicted to gain under 4 meV more in the first or 8 meV in the second, and that gain is counted. One that runs out of steps may have up to 50 meV left. The size correction (after Kumagai and Oba) uses a static permittivity of 17 to 23 by axis.", "The remaining notes are on the crystal's structure and ground state.", "The gap in r²SCAN is typically 20 to 30% too narrow, by our tests."], "caution": "Some of these results are doubtful; see the notes after them.", "values": {"host_band_gap_eV": 5.21, "stable_charges": [2, 0, -2], "further_charges_may_be_stable": true, "transition_levels": [{"charges": "+2/0", "above_valence_band_eV": 0.82, "below_conduction_band_eV": 4.38}, {"charges": "0/-2", "above_valence_band_eV": 3.73, "below_conduction_band_eV": 1.47}], "formation_energy_with_fermi_level_at_valence_band_top_eV": {"+2": -0.2, "0": 1.45, "-1": 5.42, "-2": 8.92}, "formation_energy_with_fermi_level_in_mid_gap_eV": 1.45, "growth_for_these_energies": {"favours_the_defect": "most", "chemical_potentials_from_elements_at_0_K_eV": {"Ge": -3.38, "Zr": -9.03}, "in_equilibrium_with": ["solid ZrGeO₄ from the Materials Project"]}, "capture_of_a_carrier": {"charge_before": -2, "captures": "hole", "zero_phonon_line_eV": 3.51, "relaxation_energy_eV": 0.93, "mean_phonon_energy_meV": 66, "huang_rhys_factor": 14.1, "classical_barrier_to_nonradiative_capture_eV": 1.79, "emission_peak_if_radiative_eV": 2.58, "emission_width_at_300_K_eV": 0.63}}, "structure": {"cell": {"a": 5.154, "b": 5.225, "c": 5.332, "beta": 99.41}, "sites": [["Zr", "4e", 0.2239, 0.0422, 0.2903], ["O", "4e", 0.0503, 0.7427, 0.5222], ["O", "4e", 0.4313, 0.1674, 0.6551]], "relaxed_in": "r²SCAN", "starting_structure": "a measured one from the Crystallography Open Database"}, "ground_state": {"method": "r²SCAN", "program": "our DFT code", "energy_above_hull_meV_per_atom": 0, "magnetic_order": "none"}, "notes_on_the_results": {"notes": ["Aligned by the mean electrostatic potential, HSE06's valence-band top lies 0.70 eV below r²SCAN's, and its conduction-band bottom 0.36 eV above r²SCAN's, whose gap is 4.15 eV with the supercell's settings. Unless it is said below, a deep level stays put while those edges move, so its depth changes by that edge's shift.", "With r²SCAN, VASP also relaxed the states that are stable or nearly so in a larger supercell, of 144 atoms whose images lie 12.5 Å apart, and corrected them likewise. That changed their energies by +0.07 eV at +2, +0.03 eV at +1 with the hole trapped, +0.02 eV at 0, +0.02 eV at −1 and 0.00 eV at −2. The results include those changes, while the structures, the relaxation that follows a capture and any other state's energy are the first cell's. Counting from the valence-band top, the first cell alone gave (+2/0) at 0.85 eV; (0/−2) at 3.75 eV.", "The level (+2/0) takes more than one electron at once, but there the charge +1 lies 0.05 eV higher with its hole self-trapped (and its self-interaction taken out), so near that a negative U isn't shown. The level (0/−2) takes more than one electron at once (negative U), and there the charge −1 lies 0.23 eV higher.", "At a charge of 0, it has 6 O at 1.87 to 2.18 Å, where Zr had 7 O at 2.05 to 2.27 Å (of which 1 O is now 2.85 Å away). At a charge of +2, it has 6 O at 1.85 to 2.09 Å, where Zr had 7 O at 2.05 to 2.27 Å (of which 1 O is now 2.74 Å away), and lies 0.4 Å off the site, and one O atom has moved 1.1 Å off its site, and two O have formed a bond of 1.50 Å. At a charge of −2, it has 3 O at 1.93 to 2.05 Å, where Zr had 7 O at 2.05 to 2.27 Å (of which 4 O are now 2.54 to 2.68 Å away), and lies 0.3 Å off the site.", "At a charge of −2 the defect can capture a hole from the valence-band top, which frees 3.51 eV. The atoms then move, by 1.8 amu^½ Å in mass-weighted distance, and give 0.93 eV to phonons, so the emission peaks at 2.58 eV. Of that relaxation, 0.31 eV is the correction for the cell's size, mostly for the ions' polarisation beyond it. The motion and its forces are only those within the cell. By the forces that set off that motion, the phonons' mean energy is 66 meV, and so the Huang–Rhys factor is 14. That makes the band 0.58 eV wide at half its height in the cold, and 0.63 eV at 300 K. The two states' parabolas cross 1.8 eV up, which is the classical barrier to capture without light. Any error in HSE06's gap passes into these energies. This capture is at the level (−1/−2), 3.51 eV above the valence-band top and 1.70 eV below the conduction-band bottom. That isn't among the levels above, since the state at a charge of −1 misses being stable by 0.23 eV where it comes nearest. In that state, with one unpaired electron and 45% of the atoms' spin on one Ge, it has 4 O at 1.87 to 2.39 Å, where Zr had 7 O at 2.05 to 2.27 Å (of which 3 O are now 2.39 to 2.70 Å away), and lies 0.3 Å off the site. Stiff modes rule the phonons' mean energy, so the Huang–Rhys factor is a lower bound. The hole is taken from its band's edge, though by this method it first traps itself in this crystal, by 0.38 eV, which would lower the zero-phonon line by as much. In our tests in GaN, this method's emission peaks were 0.15 to 0.9 eV too low.", "With the Fermi level at the valence-band top, the formation energy is 0.68 eV at a charge of +1. By these runs that charge is never stable.", "O₂ is taken as no richer than at 1000 K and 1 bar, and all else is at 0 K. With the Fermi level less than 0.10 eV above the valence-band top, or less than 0.75 eV below the conduction-band bottom, its energy is below zero, so it would form until it had pushed the Fermi level back.", "By this method, but for the move of the valence-band top to HSE06's, the last hole at a charge of +2 is bound hardly more deeply, if at all, than one that traps itself in the perfect crystal, which gains 0.38 eV with its self-interaction avoided. So it may belong or pass to the host, and that charge may not be stable. An electron that might trap itself beside it wasn't sought. This Ge has no valence electron left to give once the defect's charge is 0, so at +2 the further holes are on the host's atoms. Only the nearest neighbours are listed, so longer bonds may be left out. HSE06 often makes so wide a gap too narrow, by a few tenths of an eV or, in the widest, by over 2 eV, so levels may lie further from one edge or both than is given, and one just inside the true gap may be missed. The edges' error also passes into the formation energies of charged states, and of those with a shallow or localised carrier.", "The functionals r²SCAN, HSE06 and DD-RSH-CAM agree that this defect can turn positive (a donor level) or negative (an acceptor level), and that it is stable at a charge of +2, 0 and −2. A level counts here however deep it is, and needn't dope the crystal. Further charges may be stable in r²SCAN. Of the levels that can be compared, (+2/0) differs most: r²SCAN, HSE06 and DD-RSH-CAM put it 16%, 19% and 27% of the way up their gaps, and differ by 11% of the gap. These results aren't independent: each hybrid starts from r²SCAN's structures and spins and tries no other charge, and r²SCAN takes HSE06's band edges.", "Across a series of dopants on Zr's site in this crystal, r²SCAN, HSE06 and DD-RSH-CAM mostly agree on the trend of the levels that all three give as values. Among 13 dopants, 30 pairs of those levels have the same charges and lie at least 5% of the gap apart in some functional, and all three put 29 of these pairs in the same order. That leaves out any level that one of them doesn't settle, on which they may agree less. On whether a dopant can turn positive, negative, both or neither anywhere in the gap, they agree for 10 of the 10 whose stable charges all three give."]}, "run_times": {"this_property": ["Our DFT code, r²SCAN single point (12 atoms, 72 k-points): 8 s on 4 vCPUs (AMD EPYC).", "Our DFT code, HSE06 single point with band energies (12 atoms, 40 k-points, bands at 5 k-points): 29 s on 16 vCPUs (AMD EPYC).", "Our DFT code, r²SCAN single point with band energies (12 atoms, 126 k-points, bands at 4 k-points): 7 s on 4 vCPUs (AMD EPYC).", "Our DFT code, r²SCAN DFPT Γ-point phonons, permittivity and Born charges with their ground state (12 atoms, 72 k-points, further k-points of its own for the field's response): 28 s on 16 vCPUs (Intel Xeon).", "pydefect, finite-size charge corrections, 62 runs: 1 to 5 s each on 4 vCPUs, summing to 2.6 min.", "Its runs, timed or not, include those on the perfect crystal, and any on an element, but not those behind its hull of competing phases."]}}